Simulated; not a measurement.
{"formula": "Ga2O3", "space_group": "R-3c", "property": "a dopant's or impurity's charge states, levels and formation energy", "of": {"defect": "Mg on Ga's site"}, "series": ["Guests on Ga's site in Ga2O3 (R-3c)", "Mg on Ga's site in different crystals"], "results": {"r²SCAN": {"method": {"name": "r²SCAN supercell at one k-point, searched from several starting structures in PBEsol, corrected for its size, and set against HSE06's band edges, with the energies of the states that are stable or nearly so from a larger supercell of 190 atoms", "program": "VASP 6.6.1 for the supercells and the alignment of the band edges, and our DFT code for the host's permittivities, gap in HSE06 and competing phases, with our own scripts for the search, the relaxations and the size correction", "known_error": "As it's run here, 23 levels of single acceptors were 0.20 eV from measured ones on average, or 48% of their mean depth, and mostly too deep. It gave no value for 1 more, which may be the harder ones. The tests of the method as it's run here weren't blind: the calculation, and our rules for which values count, were refined after results on those cases had been seen, though nothing was fitted to them. With earlier builds and no larger supercell, a blind test missed our pass mark on 15 acceptors, whose depths were 0.20 eV from measured ones on average (75% of the mean depth), and mostly too large. Localised holes have come out as much as 0.8 eV too deep, which for Zn in Ga₂O₃ was 108% of the measured depth. Formation energies were checked only for 8 interstitial 3d metals in Si, and were 0.43 eV (16%) from measured ones on average, and mostly too low.", "formation_energies": "They are VASP's, all raised by 0.11 eV, which is our DFT code's difference from it on single points at a charge of −1, each with its own elements. That is because VASP's PAW files here are lighter."}, "values": {"host_band_gap_in_HSE06_eV": 4.64, "stable_charges": [1, 0, -1], "transition_levels": [{"charges": "+1/0", "above_valence_band_eV": null, "below_conduction_band_eV": null}, {"charges": "0/-1", "rests_on": "the carrier's orbital in the distorted cell without it, which avoids self-interaction", "above_valence_band_eV": 1.02, "below_conduction_band_eV": 3.62, "kind": "hole localised at the defect"}], "formation_energy_with_fermi_level_at_valence_band_top_eV": {"+1": 1.84, "0": 2.32, "-1": 3.34}, "formation_energy_with_fermi_level_in_mid_gap_eV": 1.02, "growth_for_these_energies": {"favours_the_defect": "most", "chemical_potentials_from_elements_at_0_K_eV": {"Mg": -5.3, "Ga": -3.53}, "in_equilibrium_with": ["O₂ gas at 1000 K and 1 bar", "solid MgGa₂O₄ from OQMD"]}, "unpaired_electrons": {"+1": 0, "0": 1, "-1": 0}, "capture_of_a_carrier": {"charge_before": 0, "captures": "electron", "zero_phonon_line_eV": 3.62, "relaxation_energy_eV": 1.18, "mean_phonon_energy_meV": 55, "huang_rhys_factor": 21.5, "classical_barrier_to_nonradiative_capture_eV": 1.25, "emission_peak_if_radiative_eV": 2.43, "emission_width_at_300_K_eV": 0.68}, "further_charges_may_be_stable": true}, "bader_charges": {"method": "Bader's partition of r²SCAN's density in our DFT code, on VASP's structures and spins, in units of e. They are usually much smaller than formal charges.", "by_the_cell's_charge": {"+1": {"guest": 1.75, "atom_that_it_replaces": 2.01, "nearest_neighbours": [{"element": "O", "count": 6, "mean_charge": -1.18, "in_the_perfect_crystal": -1.34}]}, "−1": {"guest": 1.75, "atom_that_it_replaces": 2.01, "nearest_neighbours": [{"element": "O", "count": 6, "mean_charge": -1.4, "in_the_perfect_crystal": -1.34}]}}}, "second_code": {"method": "Our DFT code repeated the stable states in r²SCAN as single points on VASP's structures and spins, with its own PAW files and its own energies of the elements. It then searched each for a lower electronic state, with the spin free and the atoms held. The structures, the band edges, any change in a larger supercell and any hydrogen-like estimate are taken from the first calculation, so those aren't checked. For a localised carrier only the closed shell at its structure was repeated, since its energy is taken from that.", "levels_above_valence_band": {"(0/−1)": {"VASP_eV": 1.02, "dft_eV": 1.01, "difference_as_percent_of_the_gap": -0.2}}, "formation_energy_from_the_elements_in_mid_gap": {"VASP_eV": -0.86, "dft_eV": -0.76, "difference_as_percent": 12.3}, "search_by_charge": {"+1": "It found no state more than 0.05 eV lower.", "−1": "It found no state more than 0.05 eV lower."}}}, "HSE06": {"method": {"name": "HSE06 supercell at one k-point, with the atoms relaxed from where r²SCAN left them after a search in PBEsol, and corrected for its size, with r²SCAN's changes of energy in a larger supercell of 190 atoms", "program": "Our DFT code, after the semilocal runs in VASP 6.6.1, with our own scripts for the search, the relaxations and the size correction", "known_error": "As it's run here, 22 levels of single acceptors were 0.12 eV from measured ones on average, or 29% of their mean depth. It gave no value for 2 more, which may be the harder ones. The tests of the method as it's run here weren't blind: the calculation, and our rules for which values count, were refined after results on those cases had been seen, though nothing was fitted to them. It usually binds a localised hole less deeply than the study in r²SCAN does."}, "values": {"host_band_gap_eV": 4.64, "stable_charges": [1, -1], "transition_levels": [{"charges": "+1/-1", "above_valence_band_eV": 0.85, "below_conduction_band_eV": 3.79}], "further_charges_may_be_stable": true}}, "DD-RSH-CAM": {"method": {"name": "DD-RSH-CAM supercell at one k-point, with the atoms relaxed from where r²SCAN left them after a search in PBEsol, and corrected for its size, with r²SCAN's changes of energy in a larger supercell of 190 atoms", "program": "Our DFT code, after the semilocal runs in VASP 6.6.1, with our own scripts for the search, the relaxations and the size correction", "known_error": "As it's run here, 20 levels of single acceptors were 0.53 eV from measured ones on average, or 122% of their mean depth, and mostly too deep. We count that as a miss. It gave no value for 4 more, which may be the harder ones. The tests of the method as it's run here weren't blind: the calculation, and our rules for which values count, were refined after results on those cases had been seen, though nothing was fitted to them. Localised holes have come out over 1 eV too deep, which for Li in MgO is over 150% of the measured depth."}, "values": {"host_band_gap_eV": 5.89, "stable_charges": [1, 0, -1], "transition_levels": [{"charges": "+1/0", "above_valence_band_eV": 1.75, "below_conduction_band_eV": 4.14}, {"charges": "0/-1", "above_valence_band_eV": 1.75, "below_conduction_band_eV": 4.14}], "capture_of_a_carrier": {"charge_before": 0, "captures": "electron", "zero_phonon_line_eV": 4.14, "relaxation_energy_eV": 1.63, "mean_phonon_energy_meV": 53, "huang_rhys_factor": 30.9, "classical_barrier_to_nonradiative_capture_eV": 0.96, "emission_peak_if_radiative_eV": 2.51, "emission_width_at_300_K_eV": 0.79}, "further_charges_may_be_stable": true}}}, "formation_energy_from_the_elements_in_mid_gap": {"about": "The guest comes from its element at 0 K, and any atom that it replaces returns to its own, so no compound limits their chemical potentials. The Fermi level is in the middle of HSE06's gap, and each method has its own lowest charge there. The elements have r²SCAN's structures and magnetic orders in each method, but for weak moments and moves worth under 0.05 eV, and any change that r²SCAN found in a larger supercell is added in each. Unless it's noted otherwise, the r²SCAN and rev-vdW-DF2 values are VASP's, shifted by our DFT code's difference from it on single points in r²SCAN. The HSE06 value comes from the same code and supercells as its levels, with no dispersion forces. The rev-vdW-DF2 value comes from single points in VASP on r²SCAN's structures and spins, at each charge within 0.5 eV of the lowest in r²SCAN. HSE06's and rev-vdW-DF2's formation energies haven't been checked against measurements.", "r²SCAN": {"program": "VASP, shifted towards our DFT code", "charge": -1, "energy_eV": -0.76}, "HSE06": {"program": "our DFT code", "charge": -1, "energy_eV": -0.66, "by_charge_with_fermi_level_at_valence_band_top_eV": {"+1": -0.04, "−1": 1.66}}, "rev-vdW-DF2": {"program": "VASP, shifted towards our DFT code", "charge": -1, "energy_eV": -0.81}, "agreement": {"on_the_sign": "they agree", "spread_eV": 0.15, "spread_as_percent_of_the_mean_size": 20}}, "explaining_quantities": {"about": "These are for the first supercell, and the charges that came out stable, except those whose energy is only an estimate. Each functional relaxes from the last one's structure, and stops once it's predicted to gain under 8 meV more (16 in r²SCAN, after its first step), so distances may be a few hundredths of an Å off its own minimum, or still the last one's. One k-point can split bonds that should be equal, by as much as 6% for a soft centre in a narrow gap, and so a splitting of that size doesn't show a real distortion. A guest's move off its site may be false too. Orbitals are Kohn–Sham ones at the supercell's one k-point, which misses the band edges, and count from that functional's own valence-band top with no correction for the cell's charge, so they aren't transition levels. The nearest atoms needn't all be bonded.", "host_band_edges_on_r²SCAN's_structure_with_the_mean_potentials_aligned": {"r²SCAN": {"valence_band_top_eV": 0.0, "conduction_band_bottom_eV": 3.54}, "HSE06": {"valence_band_top_eV": -0.8, "conduction_band_bottom_eV": 3.83}}, "host_static_permittivity_in_r²SCAN_principal_values": [12.3, 12.3, 18.1], "r²SCAN": {"moments_and_shares": "within VASP's atomic spheres", "nearest_atoms_of_the_replaced_atom_Å": {"O": [1.93, 1.93, 1.93, 2.07, 2.07, 2.07]}, "by_charge": {"+1": {"nearest_atoms_Å": {"O": [1.9, 1.97, 1.98, 1.98, 2.11, 2.2]}, "guest_off_its_site_Å": 0.22, "largest_move_of_a_host_atom_Å": 0.85, "the_cell's_moment_μB": 0, "highest_filled_orbital": {"eV": -0.04, "percent_on_the_guest": 0}, "lowest_empty_orbital": {"eV": 3.5, "percent_on_the_guest": 0}}, "0": {"nearest_atoms_Å": {"O": [1.93, 1.97, 1.98, 2.08, 2.12, 2.36]}, "guest_off_its_site_Å": 0.11, "largest_move_of_a_host_atom_Å": 0.19, "percent_of_the_trapped_carrier_on_the_guest": 0}, "-1": {"nearest_atoms_Å": {"O": [1.99, 1.99, 1.99, 2.12, 2.12, 2.12]}, "guest_off_its_site_Å": 0.01, "largest_move_of_a_host_atom_Å": 0.07, "the_cell's_moment_μB": 0, "highest_filled_orbital": {"eV": 0.0, "percent_on_the_guest": 0}, "lowest_empty_orbital": {"eV": 4.81, "percent_on_the_guest": 0}}}}, "HSE06": {"moments_and_shares": "Hirshfeld's and Voronoi's, in our DFT code", "nearest_atoms_of_the_replaced_atom_Å": {"O": [1.93, 1.93, 1.93, 2.07, 2.07, 2.07]}, "by_charge": {"+1": {"nearest_atoms_Å": {"O": [1.96, 1.98, 2.0, 2.11, 2.23]}, "guest_off_its_site_Å": 0.23, "largest_move_of_a_host_atom_Å": 0.88, "the_cell's_moment_μB": 0, "highest_filled_orbital": {"eV": -0.05, "percent_on_the_guest": 0}, "lowest_empty_orbital": {"eV": 5.35, "percent_on_the_guest": 1}}, "-1": {"nearest_atoms_Å": {"O": [2.0, 2.0, 2.0, 2.12, 2.12, 2.13]}, "guest_off_its_site_Å": 0.02, "largest_move_of_a_host_atom_Å": 0.08, "the_cell's_moment_μB": 0, "highest_filled_orbital": {"eV": -0.01, "percent_on_the_guest": 0}, "lowest_empty_orbital": {"eV": 5.93, "percent_on_the_guest": 0}}}}, "DD-RSH-CAM": {"moments_and_shares": "Hirshfeld's and Voronoi's, in our DFT code", "nearest_atoms_of_the_replaced_atom_Å": {"O": [1.93, 1.93, 1.93, 2.07, 2.07, 2.07]}, "by_charge": {"+1": {"nearest_atoms_Å": {"O": [1.92, 1.96, 1.98, 2.01, 2.11, 2.24]}, "guest_off_its_site_Å": 0.23, "largest_move_of_a_host_atom_Å": 0.88, "the_cell's_moment_μB": 0, "highest_filled_orbital": {"eV": -0.06, "percent_on_the_guest": 0}, "lowest_empty_orbital": {"eV": 6.81, "percent_on_the_guest": 1}}, "0": {"nearest_atoms_Å": {"O": [1.99, 1.99, 2.03, 2.07, 2.09, 2.12]}, "guest_off_its_site_Å": 0.12, "largest_move_of_a_host_atom_Å": 0.18, "the_cell's_moment_μB": 1, "moment_on_the_guest_μB": 0.01, "highest_filled_orbital": {"eV": -0.06, "percent_on_the_guest": 0}, "lowest_empty_orbital": {"eV": 3.88, "percent_on_the_guest": 1}}, "-1": {"nearest_atoms_Å": {"O": [2.0, 2.0, 2.0, 2.13, 2.13, 2.13]}, "guest_off_its_site_Å": 0.02, "largest_move_of_a_host_atom_Å": 0.09, "the_cell's_moment_μB": 0, "highest_filled_orbital": {"eV": -0.02, "percent_on_the_guest": 0}, "lowest_empty_orbital": {"eV": 7.26, "percent_on_the_guest": 0}}}}}, "structure": {"host": {"relaxed_in": "r²SCAN", "relaxed_by": "our DFT code", "cell": {"a": 4.986, "c": 13.444}, "sites": [["Ga", "12c", 0, 0, 0.1446], ["O", "18e", 0.3036, 0, 0.25]], "starting_structure": "a measured one from the Crystallography Open Database"}, "defect_in_r²SCAN": {"supercell_vectors_Å": [[-4.986, -8.635, 0.0], [-9.971, 0.0, 0.0], [-4.986, -2.878, -8.962]], "the_16_nearest_atoms_from_the_guest_by_charge_Å": {"+1": [["O", -1.7, 0.0, -0.85], ["O", 1.38, -1.39, -0.19], ["O", 1.19, 1.33, -0.86], ["O", -0.62, 1.13, 1.5], ["O", 1.79, -0.54, 0.99], ["O", -0.65, -1.47, 1.49], ["Ga", -2.35, 1.27, 0.61], ["Ga", -0.01, -0.2, 2.9], ["Ga", 2.69, 1.33, 0.44], ["Ga", 0.14, -3.04, 0.73], ["O", -1.57, 2.6, -0.79], ["Ga", 0.16, 2.73, -1.64], ["Ga", -2.35, -1.58, -1.63], ["O", -1.26, -2.95, -0.79], ["O", -0.62, 1.4, -3.04], ["Ga", -2.36, 1.27, -2.22]], "0": [["O", 0.77, -1.58, -0.8], ["O", 0.96, 1.57, -0.73], ["O", -1.81, 0.25, -0.77], ["O", -0.77, -1.21, 1.5], ["O", 1.48, 0.09, 1.52], ["O", -0.87, 1.52, 1.58], ["Ga", -0.02, -2.77, 0.65], ["Ga", 0.03, 0.04, 2.9], ["Ga", 2.44, 1.52, 0.66], ["Ga", -2.59, 1.52, 0.57], ["Ga", 2.48, -1.37, -1.59], ["Ga", -2.51, -1.34, -1.57], ["O", -1.54, -2.78, -0.76], ["O", 3.2, 0.21, -0.76], ["Ga", -0.01, 2.96, -1.57], ["O", -1.76, 2.84, -0.75]], "-1": [["O", 1.03, 1.48, -0.85], ["O", 0.77, -1.63, -0.84], ["O", -1.79, 0.15, -0.84], ["O", -0.77, 1.33, 1.45], ["O", 1.54, -0.01, 1.45], ["O", -0.78, -1.33, 1.45], ["Ga", 0.0, 0.0, 2.78], ["Ga", 0.0, -2.84, 0.59], ["Ga", -2.46, 1.42, 0.59], ["Ga", 2.46, 1.42, 0.59], ["Ga", 0.01, 2.87, -1.63], ["Ga", 2.48, -1.45, -1.63], ["Ga", -2.49, -1.42, -1.63], ["O", 3.25, 0.12, -0.82], ["O", -1.73, 2.76, -0.82], ["O", -1.52, -2.88, -0.82]]}}}, "notes": {"on all the methods": ["Charges from +1 to −1 were calculated, in a supercell of 80 atoms whose images lie 10.0 Å apart. There, at one mean-value k-point, away from Γ, VASP relaxed 32 defect structures with PBEsol, and then, with r²SCAN, the best at each charge that the defect held. A relaxation stops, often at its first step in the second functional, once it is predicted to gain under 4 meV more in the first or 8 meV in the second (16 after its first step), and that gain is counted. One that runs out of steps may have up to 50 meV left. The size correction (after Kumagai and Oba) uses a static permittivity of 12.3 to 18.1 by axis. Of the structures in PBEsol, 16 began from random distortions, at charges of +1 and −1, and ten of these came to no usable end. Where PBEsol left other forms near the best there, the lowest few were relaxed in r²SCAN too. That stage found no clearly lower state that is counted.", "The search didn't go past a charge of +1, at which two O are bonded to each other. Such a state can often take a further hole, so a higher charge may be stable.", "This Mg has no valence electron left to give once the defect's charge is −1, so at +1 the further holes are on the host's atoms.", "Only the nearest neighbours are listed, so longer bonds may be left out.", "Every value leaves out spin–orbit coupling, which in r²SCAN hardly changes the host's gap.", "The host was relaxed with its symmetry kept. On a coarser k-mesh that both codes took, VASP's gap with the supercell's PAW files differs from our DFT code's in HSE06 by −0.019 eV (−0.4%), and in DD-RSH-CAM by −0.041 eV (−0.7%). The conduction-band bottom is set by our DFT code's gap, so depths below it from VASP's cells would change by as much against VASP's own.", "DD-RSH-CAM's share of exact exchange comes from the electronic permittivity in r²SCAN, and wasn't made self-consistent. Fitted to the screening in the random-phase approximation on r²SCAN's bands, its inverse range is 1.53 Å⁻¹.", "The search can still miss a lower structure. In 91 settled defects of a random sample, twelve further random starting structures at each charge that they held lowered the least energy at some Fermi level by over 0.1 eV in 11, in r²SCAN's first supercell. The median of those falls was 0.4 eV (17% of the gap), and the largest 1.9 eV. Counting unstable charges too, 27 of 424 states fell by over 0.1 eV. This record's values include no such further random structures.", "To scale any error here, 0.1 eV is 2.2% of this crystal's gap in HSE06. The tests and other runs of ours that the methods' notes cite mostly used earlier builds of the programs."], "on r²SCAN": ["Aligned by the mean electrostatic potential, HSE06's valence-band top lies 0.80 eV below r²SCAN's, and its conduction-band bottom 0.29 eV above r²SCAN's, whose gap is 3.54 eV with the supercell's settings. Unless it is said below, a deep level stays put while those edges move, so its depth changes by that edge's shift.", "With r²SCAN, VASP also relaxed the states that are stable or nearly so in a larger supercell, of 190 atoms whose images lie 13.3 Å apart, and corrected them likewise. That changed their energies by +0.07 eV at +1, −0.01 eV at 0 with the hole trapped and −0.01 eV at −1. The results include those changes, while the structures and the relaxation that follows a capture are the first cell's. Any other charge takes the change of the nearest one that was repeated without a trapped carrier. Counting from the valence-band top, the first cell alone gave (+1/0) unsettled at 0.55 eV; (0/−1) at 1.03 eV.", "The level (+1/0) isn't settled, since if the localised hole comes out too deep, it comes out too near the valence band. The crossing (+1/−1) doesn't depend on that, and lies 0.75 eV above the valence-band top. At the level (0/−1) the hole is localised on a single O (one with 3 Ga and 1 Mg neighbours). Its energy is taken from the orbital that it empties, in the distorted cell with that orbital filled, since r²SCAN would spread it out, and moves with the valence-band top from r²SCAN to HSE06.", "At a charge of −1, it has 6 O at 1.99 to 2.12 Å, where Ga had 6 O at 1.93 to 2.07 Å. At a charge of +1, it has 6 O at 1.90 to 2.20 Å, where Ga had 6 O at 1.93 to 2.07 Å, and one O atom has moved 0.9 Å off its site, and two O have formed a bond of 1.52 Å. At a charge of 0 the defect has the localised hole. 71% of its orbital is on one O, with 8% on another O nearby. The first O's 3 bonds to Ga, of 1.89 to 2.03 Å, lengthen by between 0.06 and 0.15 Å, and its bond to Mg, of 2.12 Å, lengthens by 0.24 Å.", "At a charge of 0 the defect can capture an electron from the conduction-band bottom, which frees 3.62 eV. The atoms then move, by 2.2 amu^½ Å in mass-weighted distance, and give 1.18 eV to phonons, so the emission peaks at 2.43 eV. Of that relaxation, 0.35 eV is the correction for the cell's size, mostly for the ions' polarisation beyond it. The motion and its forces are only those within the cell. By the forces that set off that motion, the phonons' mean energy is 55 meV, and so the Huang–Rhys factor is 21. That makes the band 0.60 eV wide at half its height in the cold, and 0.68 eV at 300 K. The two states' parabolas cross 1.2 eV up, which is the classical barrier to capture without light. Any error in HSE06's gap passes into these energies. Stiff modes rule the phonons' mean energy, so the Huang–Rhys factor is a lower bound. In our tests of an earlier version of this method in GaN, emission peaks were 0.15 to 0.9 eV too low, or 4 to 26% of its gap.", "By this method a hole also traps itself in the perfect crystal, by 0.56 eV, so no more than the rest of its depth binds it to the defect.", "These numbers aren't settled, and are only for information. Counted from the valence-band top, the runs put the level (+1/0) at 0.47 eV.", "O₂ is taken as no richer than at 1000 K and 1 bar, and all else is at 0 K. With the Fermi level less than 1.30 eV below the conduction-band bottom its energy is below zero, so it would form until it had pushed the Fermi level back.", "The charge 0 is stable by only 0.27 eV, which is within this method's error, so it may not be stable at all. HSE06 often makes so wide a gap too narrow, by a few tenths of an eV or, in the widest, by over 2 eV, so levels may lie further from one edge or both than is given, and one just inside the true gap may be missed. The edges' error also passes into the formation energies of charged states, and of those with a shallow or localised carrier.", "The chemical potentials rest on energies at 0 K in r²SCAN, by our DFT code, of the elements, the host and any competing phases, each relaxed within its symmetry and searched for lower magnetic states in small cells. Those phases were picked from lists of known and predicted crystals by earlier calculations and learned potentials' estimates, so one may have been missed. Unmeasured cells that seem to be only the host with a little of the guest weren't counted.", "The potentials depend on a compound of which our lists have no measured structure. If it isn't really so stable, the defect would usually cost less.", "Between the charges +1 and −1 this Mg's Bader charge changes by only 0.01 e, so the carriers that make that difference probably lie mostly on the host's atoms."], "on HSE06": ["Our DFT code then relaxed the perfect cell and four of the defect's structures in HSE06, on the same lattice. The perfect cell's atoms hardly moved. The valence-band top and the gap of 4.64 eV are HSE06's by our DFT code for the crystal's own cell, whose atoms were relaxed likewise, but on a k-mesh and with its symmetry kept. That hardly changed the gap.", "At each structure's end our DFT code searched for a lower electronic state, with the net spin free. The atoms were held in that search, so it can miss a state that is lower only once they have moved. For the states that count it found none more than 0.03 eV lower.", "With r²SCAN, VASP also relaxed the states that are stable or nearly so in a larger supercell, of 190 atoms whose images lie 13.3 Å apart, and corrected them likewise. That changed their energies by +0.07 eV at +1, −0.01 eV at 0 and −0.01 eV at −1. HSE06 wasn't run in that cell, and its energies at those charges are given the same changes. Any other charge takes the change of the nearest one that was repeated without a trapped carrier. Where its own hole is spread and not trapped, that state takes the change of the one without it.", "As the Fermi level rises through the gap, the defect's charge goes from +1 to −1. (+1/−1) lies 0.85 eV above the valence-band top and 3.79 eV below the conduction-band bottom. It takes more than one electron at once (negative U), and there the charge 0 lies 0.18 eV higher.", "Counting from the valence-band top, the study from r²SCAN's energies, in the same gap, has (+1/0) unsettled at 0.47 eV; (0/−1) at 1.02 eV. That study's energy at a charge of 0 isn't plain r²SCAN's, whose self-interaction tends to spread a carrier. The trapped hole's energy is taken from its orbital, as calculated in the same structure without that carrier.", "At a charge of −1, it has 6 O at 2.00 to 2.13 Å, where Ga had 6 O at 1.93 to 2.07 Å.", "The defect's own relaxation in HSE06 gained 0.04 eV at +1, 0.40 eV at 0 and 0.01 eV at −1. With self-interaction taken out, the study in r²SCAN traps a hole 1.02 eV from the valence-band top, at a charge of 0. Methods can differ by half an eV or more on such a carrier, even on one structure.", "The following capture's numbers are only for information, and aren't settled, since one of its two states isn't counted as stable. At a charge of 0 the defect can capture an electron from the conduction-band bottom, which frees 3.97 eV. The atoms then move, by 2.7 amu^½ Å in mass-weighted distance, and give 1.43 eV to phonons, so the emission peaks at 2.54 eV. Of that relaxation, 0.37 eV is the correction for the cell's size, mostly for the ions' polarisation beyond it. The motion and its forces are only those within the cell. By the forces that set off that motion, the phonons' mean energy is 53 meV, and so the Huang–Rhys factor is 27. That makes the band 0.64 eV wide at half its height in the cold, and 0.74 eV at 300 K. The two states' parabolas cross 1.1 eV up, which is the classical barrier to capture without light. Any error in HSE06's gap passes into these energies. This capture is at the level (0/−1), 0.67 eV above the valence-band top and 3.97 eV below the conduction-band bottom. That isn't among the levels above, since the state at a charge of 0 misses being stable by 0.18 eV where it comes nearest. In that state, with one unpaired electron and 74% of the atoms' spin on one O, it has 6 O at 1.98 to 2.10 Å, where Ga had 6 O at 1.93 to 2.07 Å.", "HSE06 often makes so wide a gap too narrow, by a few tenths of an eV or, in the widest, by over 2 eV, so levels may lie further from one edge or both than is given, and one just inside the true gap may be missed."], "on DD-RSH-CAM": ["Our DFT code then relaxed the perfect cell and four of the defect's structures in DD-RSH-CAM, on the same lattice. The perfect cell's atoms moved by up to 0.01 Å, which gained 0.00 eV, and the defect's structures were given the same moves beforehand. The valence-band top and the gap of 5.89 eV are DD-RSH-CAM's by our DFT code for the crystal's own cell, whose atoms were relaxed likewise, but on a k-mesh and with its symmetry kept. That hardly changed the gap. DD-RSH-CAM's share of exact exchange falls from 100% at short range to 25% at long range, which is the inverse of the crystal's electronic permittivity, and is half way between at 0.3 Å.", "At each structure's end our DFT code searched for a lower electronic state, with the net spin free. The atoms were held in that search, so it can miss a state that is lower only once they have moved. For the states that count it found none more than 0.03 eV lower.", "With r²SCAN, VASP also relaxed the states that are stable or nearly so in a larger supercell, of 190 atoms whose images lie 13.3 Å apart, and corrected them likewise. That changed their energies by +0.07 eV at +1, −0.01 eV at 0 and −0.01 eV at −1. DD-RSH-CAM wasn't run in that cell, and its energies at those charges are given the same changes. Any other charge takes the change of the nearest one that was repeated without a trapped carrier. Where its own hole is spread and not trapped, that state takes the change of the one without it.", "As the Fermi level rises through the gap, the defect's charge goes from +1 to 0, then −1. (+1/0) lies 1.75 eV above the valence-band top and 4.14 eV below the conduction-band bottom. (0/−1) lies 1.75 eV above the valence-band top and 4.14 eV below the conduction-band bottom.", "Counting from the valence-band top, the study from r²SCAN's energies, in HSE06's gap of 4.6 eV, has (+1/0) unsettled at 0.47 eV; (0/−1) at 1.02 eV. That puts (0/−1) 3.62 eV below HSE06's conduction-band bottom. That study's energy at a charge of 0 isn't plain r²SCAN's, whose self-interaction tends to spread a carrier. The trapped hole's energy is taken from its orbital, as calculated in the same structure without that carrier.", "At a charge of −1, it has 6 O at 2.00 to 2.13 Å, where Ga had 6 O at 1.93 to 2.07 Å. At a charge of 0, with one unpaired electron and 83% of the atoms' spin on one O, it has 6 O at 1.99 to 2.12 Å, where Ga had 6 O at 1.93 to 2.07 Å. At a charge of +1, it has 6 O at 1.92 to 2.24 Å, where Ga had 6 O at 1.93 to 2.07 Å, and one O atom has moved 0.9 Å off its site, and two O have formed a bond of 1.46 Å.", "The defect's own relaxation in DD-RSH-CAM gained 0.08 eV at +1, 0.94 eV at 0 and 0.02 eV at −1. With self-interaction taken out, the study in r²SCAN traps a hole 1.02 eV from the valence-band top, at a charge of 0. Methods can differ by half an eV or more on such a carrier, even on one structure.", "At a charge of 0 the defect can capture an electron from the conduction-band bottom, which frees 4.14 eV. The atoms then move, by 2.9 amu^½ Å in mass-weighted distance, and give 1.63 eV to phonons, so the emission peaks at 2.51 eV. Of that relaxation, 0.39 eV is the correction for the cell's size, mostly for the ions' polarisation beyond it. The motion and its forces are only those within the cell. By the forces that set off that motion, the phonons' mean energy is 53 meV, and so the Huang–Rhys factor is 31. That makes the band 0.69 eV wide at half its height in the cold, and 0.79 eV at 300 K. The two states' parabolas cross 0.96 eV up, which is the classical barrier to capture without light. Any error in DD-RSH-CAM's gap passes into these energies. Stiff modes rule the phonons' mean energy, so the Huang–Rhys factor is a lower bound. This hybrid's light, as it's calculated here, wasn't checked against measurement.", "The charge 0 is stable by only 0.01 eV, which is within this method's error, so it may not be stable at all. In the study in r²SCAN, the last hole at a charge of +1 is bound hardly more deeply, if at all, than one that traps itself in the perfect crystal, which gains 0.56 eV with its self-interaction avoided. So it may belong or pass to the host, and that charge may not be stable. In our tests on oxides of Zn, Cd or main-group metals, DD-RSH-CAM's gap was usually wider than the measured one, in nine of them by 0.7 eV on average. So this gap may be too wide, and levels may lie nearer one edge or both than is given.", "The search can miss holes that are trapped on separate anions, and the hybrid was given a further start for them only where its notes say so, on one choice of atoms. So a state with several holes may lie lower than any here, by some tenths of an eV or more, which would move or add levels on the valence band's side."]}, "run_times": ["HSE06 single point, with a search for lower states, in our DFT code (80 atoms): 212 s on 8 vCPUs (AMD EPYC).", "HSE06 relaxation, with a search for lower states, in our DFT code (80 atoms): 111 s on 8 vCPUs (AMD EPYC).", "HSE06 band edges of the host in our DFT code (10 atoms): 11 s on 16 vCPUs (AMD EPYC).", "HSE06 relaxation of the host's own cell in our DFT code (10 atoms): 19 s on 8 vCPUs (AMD EPYC).", "HSE06 relaxation, with a search for lower states, in our DFT code, 4 runs (80 atoms): 14 to 52 s each on one H200.", "DD-RSH-CAM single point, with a search for lower states, in our DFT code (80 atoms): 341 s on 8 vCPUs (AMD EPYC).", "DD-RSH-CAM relaxation, with a search for lower states, in our DFT code (80 atoms): 235 s on 8 vCPUs (AMD EPYC).", "DD-RSH-CAM band edges of the host in our DFT code (10 atoms): 16 s on 16 vCPUs (AMD EPYC).", "DD-RSH-CAM relaxation of the host's own cell in our DFT code (10 atoms): 51 s on 8 vCPUs (AMD EPYC).", "DD-RSH-CAM band edges of the host in our DFT code (10 atoms): 34 s on 8 vCPUs (AMD EPYC).", "DD-RSH-CAM relaxation, with a search for lower states, in our DFT code, 4 runs (80 atoms): 20 to 53 s each on one H200.", "HSE06 single point, with a search for lower states, in our DFT code (80 atoms): 10 s on one H200.", "DD-RSH-CAM single point, with a search for lower states, in our DFT code (80 atoms): 11 s on one H200.", "HSE06 single point of a reference in our DFT code, 2 runs (2 to 4 atoms): 24 to 37 s each on 8 vCPUs (AMD EPYC).", "r²SCAN single point, with a search for lower states, in our DFT code, 4 runs (80 atoms): 33 to 87 s each on 8 vCPUs (AMD EPYC, Intel Xeon).", "r²SCAN single point of a reference in our DFT code, 2 runs (2 to 4 atoms): 4 s each on 8 vCPUs (AMD EPYC)."]}